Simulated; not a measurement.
{"formula": "MnCuAu2", "space_group": "Pmmn", "property": "electric field gradients and quadrupole couplings", "method": {"name": "r²SCAN", "program": "dft", "known_error": "These runs use the DFT code's usual PAW data, as the ground state did."}, "notes": ["The gradients are for atoms at rest. Vzz is the tensor's principal value of largest size. A coupling is the size of eQVzz/h, for the isotope's tabulated quadrupole moment Q (Stone, IAEA, INDC(NDS)-0833, 2021).", "Spin–orbit coupling is left out, which can move the gradients at and beside Au. In our tests it moved some heavy elements' by next to nothing, and Bi's in Bi₂Se₃ by over half.", "The gradients are those of the magnetic state, whose order, uneven filling of the orbitals or slight distortion can give a site a gradient or an asymmetry that the structure's symmetry forbids. Where it makes a site's atoms differ, the largest is given. An NQR line leaves out the hyperfine field of that order, which would split it.", "The remaining notes are on the crystal's structure and ground state.", "r²SCAN can give a metal moments that are too large, or that the real one lacks, and can choose the wrong order."], "caution": "Some of these results are doubtful; see the notes after them.", "values": {"sites": {"Mn": {"Vzz_1e21_V_per_m2": 0.76, "asymmetry": 0.21, "isotope": "55Mn", "quadrupole_coupling_size_MHz": 6.09, "highest_NQR_line_MHz": 1.81}, "Cu": {"Vzz_1e21_V_per_m2": 1.23, "asymmetry": 0.31, "isotope": "63Cu", "quadrupole_coupling_size_MHz": 6.52, "highest_NQR_line_MHz": 3.31}, "Au": {"Vzz_1e21_V_per_m2": -4.75, "asymmetry": 0.08, "Vzz_axis": "at 71° to its shortest bond (to Mn)", "isotope": "197Au", "quadrupole_coupling_size_MHz": 62.8, "highest_NQR_line_MHz": 31.4}}}, "structure": {"origin_choice": 2, "cell": {"a": 4.586, "b": 5.673, "c": 4.748}, "sites": [["Mn", "2a", 0.25, 0.25, 0.1755], ["Cu", "2b", 0.25, 0.75, 0.1807], ["Au", "4e", 0.25, 0.5006, 0.6887]], "relaxed_in": "r²SCAN", "starting_structure": "a calculated one from the Alexandria database"}, "ground_state": {"method": "r²SCAN", "program": "dft", "energy_above_hull_meV_per_atom": 28, "magnetic_order": "ferromagnetic"}, "notes_on_the_results": {"notes": ["At Au, a coarser mesh of k-points changes the gradient by 7%.", "Among the atoms of Au, Vzz lies along 2 different directions.", "By Löwdin's projections in the DFT code, Au's d orbitals hold 9.72 electrons, and dxy + dx²−y² − (dxz + dyz)/2 − dz² is +0.01, with z along the axis of Vzz. These counts move charge from anions to cations, so they compare only between sites with like neighbours, and to about 0.03 electron. A positive imbalance makes Vzz more positive, but uneven p orbitals, which aren't counted, often outweigh it.", "The gradient at Au is less sure than the known error says. Those of linear gold(I) were 11 to 38% too small, and those of square-planar gold(III) up to 1.9 mm/s off, most of all where the measured one is near zero.", "At Mn and Cu, a coarser mesh of k-points may change the gradient by up to a quarter, or by 0.04 × 10²¹ V/m² where it is small."]}, "run_times": {"this_property": ["r²SCAN single point with electric field gradients (8 atoms, 3,120 k-points, spin-polarised): 87 s on 16 vCPUs (Intel Xeon).", "r²SCAN single point with electric field gradients on a coarser k-mesh as a check (8 atoms, 1,440 k-points, spin-polarised): 74 s on 16 vCPUs (Intel Xeon).", "r²SCAN single point (8 atoms, 864 k-points, spin-polarised): 62 s on 16 vCPUs (AMD EPYC).", "Together these used 59 vCPU-minutes."]}}